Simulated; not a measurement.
{"formula": "KDyS2", "space_group": "R-3m", "property": "point defect", "of": {"defect": "K vacancy"}, "method": {"name": "r²SCAN+rVV10 supercell at one k-point, searched from several starting structures in PBEsol, corrected for its size, and set against HSE06's band edges", "program": "VASP 6.6.1, with our DFT code for the band edges and the permittivity, and pydefect 0.10.1 for the correction", "known_error": "This sort of defect wasn't checked systematically, but donors' levels deeper than 0.1 eV were 0.4 eV from measured ones on average, and anion vacancies' 0.6 eV, and localised holes were up to 0.8 eV too deep; formation energies were 0.5 eV off for Schottky and Frenkel pairs, nearly all in halides, and a like calculation of neutral oxygen vacancies was 0.8 eV off."}, "notes": ["Charges from +1 to −1 were calculated, in a supercell of 48 atoms whose images lie 11.1 Å apart. There, at one mean-value k-point, away from Γ, VASP relaxed eight defect structures with PBEsol, and then, with r²SCAN+rVV10, the best at each charge that the defect held. A relaxation stops, often at its first step in the second functional, once it is predicted to gain under 4 meV more in the first or 8 meV in the second, and that gain is counted. One that runs out of steps may have up to 50 meV left. The size correction (after Kumagai and Oba) uses a static permittivity of 6.9 to 13.2 by axis.", "The remaining notes are on the crystal's structure and ground state.", "Dy is calculated as trivalent, with its 4f electrons held in the core, so their moment and levels are left out. Its PAW file is pslibrary's, regenerated with an added f projector that was set by agreement with VASP.", "The gap in r²SCAN+rVV10 is usually too narrow, but the 4f levels that are left out, above all Pr's and Tb's, can really lie inside a wide gap, and make the real one narrower still."], "caution": "Some of these results are doubtful; see the notes after them.", "structure": {"cell": {"a": 4.016, "c": 21.791}, "sites": [["K", "3a", 0, 0, 0], ["Dy", "3b", 0, 0, 0.5], ["S", "6c", 0, 0, 0.2347]], "relaxed_in": "r²SCAN+rVV10", "starting_structure": "a measured one from the Crystallography Open Database"}, "values": {"host_band_gap_eV": 3.22, "stable_charges": [1, 0, -1], "transition_levels": [{"charges": "+1/0", "above_valence_band_eV": 0.23, "below_conduction_band_eV": 2.99}, {"charges": "0/-1", "above_valence_band_eV": 0.34, "below_conduction_band_eV": 2.88}], "formation_energy_with_fermi_level_at_valence_band_top_eV": {"+1": 1.2, "0": 1.43, "-1": 1.76}, "formation_energy_with_fermi_level_in_mid_gap_eV": 0.16, "growth_for_these_energies": {"favours_the_defect": "most", "chemical_potentials_from_elements_at_0_K_eV": {"K": -2.65}, "in_equilibrium_with": ["elemental S", "solid Dy₆S₁₁ (structure by analogy)"]}, "opposite_growth": {"chemical_potentials_from_elements_at_0_K_eV": {"K": 0.0}, "in_equilibrium_with": ["elemental K"], "adds_to_formation_energy_eV": 2.65}, "unpaired_electrons": {"+1": 0, "0": 1, "-1": 0}}, "ground_state": {"method": "r²SCAN+rVV10", "program": "our DFT code", "energy_above_hull_meV_per_atom": 0, "magnetic_order_without_4f_moments": "none"}, "notes_on_the_results": {"notes": ["Aligned by the mean electrostatic potential, HSE06's valence-band top lies 0.36 eV below r²SCAN+rVV10's, and its conduction-band bottom 0.22 eV above r²SCAN+rVV10's, whose gap is 2.64 eV with the supercell's settings. The 4f electrons of Dy are held in the core, so any band edge, level or trapping that they would bring is left out. Unless it is said below, a deep level stays put while those edges move, so its depth changes by that edge's shift.", "At the level (0/−1) the hole is localised on a single S (one with 3 Dy and 2 K neighbours), though it is at the point of spreading. Its energy is taken from the orbital that it empties, in the distorted cell with that orbital filled, since r²SCAN would spread it out, and moves with the valence-band top from r²SCAN to HSE06. In our tests holes that spread this far over their neighbours came out 0.2 to 0.3 eV too deep in a cell of the usual size. So this acceptor may really be shallow.", "At a charge of −1, its 6 nearest S (at first 3.16 Å away) move about 0.05 Å outwards. At a charge of +1, one S atom nearby moves 1.1 Å towards the site, and then has 1 S at 2.11 Å, while one other S atom moves 1.0 Å towards the site. At a charge of 0 the defect has the localised hole. 37% of its orbital is on one S, with 22% in all on two more S nearby. The first S's 3 bonds to Dy, of 2.71 Å, lengthen by 0.05 Å, and its 2 bonds to K, of 3.12 Å, lengthen by 0.08 Å.", "The following capture's numbers are only for information, and aren't settled, since the carrier is loosely trapped, and in GaN such a one's emission came out 0.8 eV too low. At a charge of 0 the defect can capture an electron from the conduction-band bottom, which frees 2.88 eV. The atoms then move, by 2.6 amu^½ Å in mass-weighted distance, and give 0.44 eV to phonons, so the emission peaks at 2.44 eV. Of that relaxation, 0.21 eV is the correction for the cell's size, mostly for the ions' polarisation beyond it. The motion and its forces are only those within the cell. By the forces that set off that motion, the phonons' mean energy is 24 meV, and so the Huang–Rhys factor is 18. That makes the band 0.24 eV wide at half its height in the cold, and 0.37 eV at 300 K. The two states' parabolas cross 3.4 eV up, which is the classical barrier to capture without light. Any error in HSE06's gap passes into these energies.", "With the Fermi level less than 1.45 eV below the conduction-band bottom its energy is below zero, so it would form until it had pushed the Fermi level back.", "The charge 0 is stable by only 0.05 eV, which is within this method's error, so it may not be stable at all. Only the nearest neighbours are listed, so longer bonds may be left out. HSE06 often makes so wide a gap too narrow, by a few tenths of an eV or, in the widest, by over 2 eV, so levels may lie further from one edge or both than is given, and one just inside the true gap may be missed. The edges' error also passes into the formation energies of charged states, and of those with a shallow or localised carrier.", "The remaining notes are on the crystal's structure and ground state.", "Learned potentials relaxed some other structures of this formula and put them higher, and DFT didn't calculate them, so one may still be lower."]}, "run_times": {"this_property": ["Our DFT code, r²SCAN single point, 2 runs (4 atoms): 6 s (108 k-points) and 8 s (400 k-points) on 4 vCPUs (AMD EPYC).", "Our DFT code, r²SCAN single point with band energies, 3 runs (4 atoms): from 6 s (108 k-points, bands at 8 k-points) to 8 s (108 k-points, bands at 68 k-points) on 4 vCPUs (AMD EPYC), summing to 20 s.", "Our DFT code, HSE06 single point (4 atoms, 108 k-points): 11 s on 16 vCPUs (AMD EPYC).", "Our DFT code, r²SCAN DFPT Γ-point phonons, permittivity and Born charges with their ground state (4 atoms, 108 k-points, 256-point k-mesh for the field's response in a reduced basis, 400-point k-mesh for the sum of the electric susceptibility): 2.8 min on 4 vCPUs (AMD EPYC).", "pydefect, finite-size charge corrections, 11 runs: 2 to 3 s each on 4 vCPUs (AMD EPYC), summing to 24 s.", "Its runs, timed or not, include those on the perfect crystal, and any on an element, but not those behind its hull of competing phases."]}}